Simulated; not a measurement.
{"formula": "Li3Mg2SbO6", "space_group": "C2/m", "property": "Mössbauer parameters", "of": {"nucleus": "121Sb"}, "method": {"name": "r²SCAN", "program": "dft", "known_error": "In our tests its isomer shifts missed 16 measured ones by 0.5 mm/s on average, and its quadrupole couplings missed 83 measured ones of various elements, three of them Sb's, by 10% in the median."}, "notes": ["The parameters are for atoms at rest. Velocities are for the γ ray of 37.13 keV. The coupling is eQVzz, for the ground level's tabulated quadrupole moment Q of −543 mb (Stone, IAEA, INDC(NDS)-0833, 2021).", "The isomer shift is against InSb, from the density at the nucleus by a straight line that is fitted to the measured shifts of 16 sites. In our tests that line put InSb itself at +0.47 mm/s, and not at zero. How well it ranks similar crystals hasn't been tested.", "Spin–orbit coupling is left out, which can move the gradients at and beside Sb. In our tests it moved some heavy elements' by next to nothing, and Bi's in Bi₂Se₃ by over half.", "The remaining notes are on the crystal's structure and ground state.", "The gap in r²SCAN is typically 20 to 30% too narrow, by our tests."], "caution": "The crystal's structure or ground state is in some doubt; see the notes after the results.", "structure": {"cell": {"a": 5.198, "b": 8.989, "c": 5.164, "beta": 109.77}, "sites": [["Li", "2a", 0, 0, 0], ["Li", "4g", 0, 0.3321, 0], ["Mg", "4h", 0, 0.1666, 0.5], ["Sb", "2d", 0, 0.5, 0.5], ["O", "4i", 0.2575, 0, 0.7265], ["O", "8j", 0.236, 0.3405, 0.7302]], "relaxed_in": "r²SCAN", "starting_structure": "a calculated one, made by putting other elements into a structure from the Materials Project or the Crystallography Open Database and relaxing it with the learned potential PET-OMat"}, "values": {"sites": {"Sb": {"isomer_shift_mm_per_s": 8.0, "quadrupole_coupling_mm_per_s": -1.16, "Vzz_1e21_V_per_m2": 2.64, "asymmetry": 0.56, "Vzz_axis": "at 66° to its shortest bond (to O)"}}}, "ground_state": {"method": "r²SCAN", "program": "dft", "energy_above_hull_meV_per_atom": 9, "magnetic_order": "none"}, "notes_on_the_results": {"notes": ["By Löwdin's projections, Sb's valence shell holds 1.00 s and 1.91 p electrons, of which the p orbital along the axis of Vzz holds 0.62 electrons, and the two across it 0.64 each on average. These counts move charge from anions to cations, so they compare only between sites with like neighbours, and to about 0.03 electron. In our tests an imbalance of under 0.2 electron followed the gradient poorly. In a few test crystals an s electron was worth about −19 mm/s of shift, and a p electron +1.", "The remaining notes are on the crystal's structure and ground state.", "The crystal lies 9 meV per atom above another structure of this formula, one from our own calculations in space group C2."]}, "run_times": {"this_property": ["r²SCAN single point with electric field gradients (12 atoms, 7×7×7 k-mesh): 20 s on 4 vCPUs (Intel Xeon).", "r²SCAN single point (12 atoms, 7×7×7 k-mesh): 25 s on 4 vCPUs (Intel Xeon).", "Together these used 3.0 vCPU-minutes."]}}